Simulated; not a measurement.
{"formula": "V4AlSn", "space_group": "P4/mmm", "property": "altermagnetism and spin splitting", "method": {"name": "r²SCAN", "program": "dft", "known_error": "Its classing of a given order agreed with a second analysis for all 137 antiferromagnets in our tests, so it is as sure as the calculated order and structure."}, "notes": ["In the calculated order, spins are opposed in all of the V1–V2 pairs at 2.60 Å and in all of the V2–V2 pairs at 2.99 Å. An element's sites are numbered as they come in the structure. The real crystal's pattern can be another.", "The values leave out spin–orbit coupling.", "The remaining notes are on the crystal's structure and ground state.", "r²SCAN can give a metal moments that are too large, or that the real one lacks, and can choose the wrong order."], "caution": "The crystal's structure or ground state is in some doubt; see the notes after the results.", "values": {"is_altermagnet": false, "largest_spin_moment_within_a_sphere_μB": 1.49}, "structure": {"cell": {"a": 3.242, "c": 8.763}, "sites": [["V", "2g", 0, 0, 0.3109], ["V", "2h", 0.5, 0.5, 0.1706], ["Al", "1a", 0, 0, 0], ["Sn", "1d", 0.5, 0.5, 0.5]], "relaxed_in": "r²SCAN", "starting_structure": "a calculated one from the Open Quantum Materials Database"}, "ground_state": {"method": "r²SCAN", "program": "dft", "energy_above_hull_meV_per_atom": 54, "magnetic_order": "antiferromagnetic"}, "notes_on_the_results": {"notes": ["It isn't an altermagnet, since an inversion takes one spin's atoms to the other's, which makes the two spins' bands the same at every k-point. None of the orders that were searched is one.", "The remaining notes are on the crystal's structure and ground state.", "Another structure of this formula, one from Alexandria in space group Cmmm, lies 16 meV per atom below the crystal."]}}